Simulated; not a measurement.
{"formula": "BaLuFe4O7", "space_group": "P2_1", "property": "magnetic ground state among collinear orders", "method": {"name": "r²SCAN+U (U = 2.5 eV on Fe)", "program": "dft", "known_error": "On oxides and halides with a U in our tests, it told rightly whether a magnet has a net moment or is an antiferromagnet in 158 of 184, missed measured ordered moments by 0.3 μB on average, and gave an order to 10 of 11 that really have none. Its competing phases and elements may have used any of our builds. Put on one zero, their energies agreed within 0.13 meV per atom in nine of ten, but about one magnetic run in fifty ended in another state."}, "notes": ["The moments are spins alone, and a site's is that within a sphere whose radius is about 0.4 of its atom's shortest bond.", "A label such as Fe1 counts that element's sites, in the structure's order.", "In our tests on oxides, the gap in r²SCAN with a U missed measured ones by 0.5 eV on average, and was about as often too wide as too narrow.", "With a U, an order of the d orbitals can distort a crystal far more than it really does."], "caution": "Some of these results are doubtful; see the notes after them.", "values": {"magnetic_order": "ferrimagnetic", "kind_of_order_is_decided_in_this_method": false, "net_moment_μB_per_formula_unit": 1.0, "magnetisation_T": 0.066, "site_moments_μB": {"Fe1": 3.71, "Fe4": -3.23, "Fe3": 3.28, "Fe2": -3.22, "O4": 0.1, "O5": 0.1, "O2": 0.19, "O7": -0.1, "O1": 0.11}, "list_of_orders": [{"order": "spins opposed in none of the Fe–Fe pairs at 2.80 Å, all at 2.98 Å, all at 3.21 Å, all at 3.34 Å and none at 3.37 Å", "energy_meV_per_magnetic_atom": -33}, {"order": "spins opposed in none of the Fe–Fe pairs at 2.80 Å, all at 2.98 Å, all at 3.21 Å, none at 3.34 Å and all at 3.37 Å", "energy_meV_per_magnetic_atom": -31}, {"order": "spins opposed in none of the Fe–Fe pairs at 2.80 Å, half at 2.98 Å, all at 3.21 Å, half at 3.34 Å and half at 3.37 Å", "energy_meV_per_magnetic_atom": -30}, {"order": "spins opposed in none of the Fe–Fe pairs at 2.80 Å, none at 2.98 Å, all at 3.21 Å, all at 3.34 Å and none at 3.37 Å", "energy_meV_per_magnetic_atom": -27}, {"order": "parallel spins", "energy_meV_per_magnetic_atom": 0}, {"order": "the ground state's order (spins opposed in all of the Fe–Fe pairs at 2.80 Å, none at 2.98 Å, all at 3.21 Å, all at 3.34 Å and none at 3.37 Å)", "energy_meV_per_magnetic_atom": 33}]}, "structure": {"cell": {"a": 6.248, "b": 9.087, "c": 6.257, "beta": 90.95}, "sites": [["Ba", "2a", 0.2313, 0, 0.2643], ["Lu", "2a", 0.2455, 0.7475, 0.7504], ["Fe", "2a", 0.0081, 0.1267, 0.7673], ["Fe", "2a", 0.2478, 0.3734, 0.4973], ["Fe", "2a", 0.2835, 0.3696, 0.9739], ["Fe", "2a", 0.4957, 0.1285, 0.7349], ["O", "2a", 0.0294, 0.7577, 0.4629], ["O", "2a", 0.0419, 0.2241, 0.0353], ["O", "2a", 0.2203, 0.5062, 0.742], ["O", "2a", 0.2377, 0.5046, 0.234], ["O", "2a", 0.2432, 0.9975, 0.7221], ["O", "2a", 0.438, 0.7784, 0.0482], ["O", "2a", 0.4641, 0.2243, 0.4385]], "relaxed_in": "r²SCAN+U (U = 2.5 eV on Fe)", "starting_structure": "a calculated one from the Materials Project"}, "ground_state": {"method": "r²SCAN+U", "program": "dft", "energy_above_hull_meV_per_atom": 33}, "notes_on_the_results": {"notes": ["By their coarse meshes of k-points, the list's energies can be several meV off.", "The crystal's relaxation began in space group I-4 with 13 atoms in the primitive cell, and didn't keep that symmetry.", "The lowest calculated mixture of competing phases rests on the fitted energy of Fe, with which that metal's compounds are usually off by 0.1 eV for each of its atoms, and seldom by over 0.3. Alloys and other metal-rich compounds of Fe are left out in r²SCAN+U, and one of them might lower the mixture.", "The magnetic order is undecided, since the runs disagree on how the lowest states rank. One of them has opposed spins and no net moment, and the values are for another. Spins are opposed in all of the Fe3–Fe4 pairs at 2.98 Å and in all of the Fe2–Fe3 pairs at 2.99 Å.", "This is the lowest state found from 19 collinear starts. The list's distances and energies, per Fe, are from rougher runs with fewer k-points, on the structure relaxed from parallel spins. With the two compared states relaxed and with the full k-points, this state lies 71 meV per Fe below parallel spins. The order that is lowest in the list was relaxed too, and ended clearly higher. The list leaves out further states, from −27 up.", "This order ends lower than in the list, after a relaxation that strains the crystal by up to 2.7% and shifts atoms by up to 0.19 Å.", "The electrons with a U may settle in several states, and this is the lowest that a search found in this cell. The orbitals with a U have less symmetry than the starting structure, and the atoms were free to follow. A run that starts from free atoms' orbitals, with high parallel spins, ends instead in a metal. That lies 16 meV per atom above the lowest state that a search of the orbitals finds, with both on a starting guess that a learned potential had relaxed and DFT hadn't."]}}